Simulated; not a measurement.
{"subject": "A step of wet etching: the Si–Si bond of SiH₃–SiH₃, attacked in water by water, with 4 further water molecules", "context": "The cluster is a free molecule that stands for one site of silicon, with no lattice to hold it. The etchant is met in rinses and every aqueous bath. Clusters and etchants are crossed systematically, so this needn't be a workable etch, and one step's rate isn't a film's etch rate.", "cluster_smiles": "[SiH3:1][SiH3:2]", "etchant_smiles": "[OH2:3]", "numbered_atoms": "1 is the centre, 2 leaves it, and 3 or an atom like it attacks. Protons on N, O, S and halogens are free to move, so the names are of the starting forms.", "total_charge": 0, "method": {"search": "A learned potential (OrbMol-v2), with a correction for the solvent that we fitted to DFT, searched at random for the complexes, intermediates and saddles, with protons passing directly or by way of the other molecules. It kept only paths on which the named etchant breaks the named bond, though a water may bind the centre too, and which leave the cluster's other bonds whole. So an attack by another of the molecules, on another bond or on a capping group may be faster. Most of that search ran on a quicker network that we taught to copy the potential, which then refined the lowest. All structures are closed shells, so no path by way of radicals, or of the solid's own electrons and holes, was searched.", "structures_and_vibrations": "B3LYP-D4 in PySCF, in a C-PCM continuum of water with SMD's radii (but at least 2 Å for metals), then converged the lowest candidates, followed each saddle downhill to both its ends by relaxations in short steps, and gave the vibrations, by differences of its forces. Its basis is def2-SVP on H to F, and def2-TZVP on heavier atoms without the main groups' f functions, with diffuse functions on N, chalcogens and halogens. Every structure, vibration and energy here is from DFT or beyond. ", "energies": "Final energies are single points by PySCF, in the def2-TZVPD basis with density fitting, in SMD's continuum of water at 25 °C, with SMD18's radii for Br and I and at least 2 Å for each metal. Elements past Kr have def2's scalar-relativistic core potentials, and there is no other relativity, no spin–orbit coupling and no counterpoise correction. The second continuum is C-PCM, with 1.2 times the van der Waals radii (1.32 Å for H, and at least 2.4 Å for metals) and no surface tensions. The values in a vacuum are on the same structures. There most ions with two or more negative charges don't bind their last electrons, which only the basis holds in. CCSD(T) is a composite estimate of its basis limit in a vacuum, with ωB97M-V's solvation energy added: Hartree–Fock in quadruple zeta, MP2's correlation extrapolated from triple and quadruple zeta (both by PySCF), and Psi4's DLPNO-CCSD(T) less its local MP2 in triple zeta, with its normal cut-offs, but for a tight one on pairs and looser ones on triples. The bases are jun-cc-pV(n+d)Z for H, B to F and Al to Cl, cc-pwCVnZ for the d block, and aug-cc-pwCVnZ less its highest diffuse shell for the heavier p block, with core potentials from Cu on. The d block's outer cores and the heavier p block's d shells are correlated, and other cores are frozen. On 14 small reactions of ours, the local approximation was 0.014 eV (0.6% of their mean size) from canonical CCSD(T) on average, and at most 0.04 eV (3%), and bound every complex a little too weakly.", "charges_and_bond_orders": "Charges, Wiberg's bond orders (both in intrinsic atomic orbitals) and frontier levels are ωB97M-V's in SMD. Atoms are numbered by their lines in that point's own structure, and angles are in degrees.", "free_energies": "A free energy adds to each method's energy the zero-point and thermal terms of a rigid rotor and harmonic oscillator, with Grimme's free-rotor entropy for soft modes, at 1 mol/L. Each state is the lowest arrangement that was found for it, with no symmetry number or entropy of conformers, so values are for one bond. Changes of conformer and of hydrogen bonds, the moves of protons away from an intermediate's centre or within the reactants' and products' complexes, and a metal's uptake of water are all taken to be fast.", "barriers_and_rates": "The barrier is the largest rise in free energy along the path, from the separate reactants, their complex, or any intermediate that is reached before that rise's top. B3LYP-D4, with estimated thermal terms, judges which minima off the path are so reached. But where such a minimum seemed deep enough to raise the barrier, and its way in lay within about 30 kJ/mol of that top, ωB97M-V at 25 °C settles it for all methods. Every method's barrier is along the path that is lowest by ωB97M-V, which needn't be its own lowest. Rates are Eyring's, with no tunnelling or recrossing. The continuum is that of pure water at 25 °C at every temperature, which is a rough stand-in for a hot or concentrated bath, and its own entropy is counted in the energy. Bringing molecules together costs a gas's entropy here, so a barrier from the separate reactants probably grows too fast with temperature, by roughly 15 kJ/mol in 100 K, and these rates give no reliable activation energy."}, "known_errors": "These calculations missed their check against measurements, in every method. On 31 measured rates of molecules in water, ωB97M-V's barriers are 13 kJ/mol (17%) off on average, which is over a hundredfold in rate. It orders 49 of 53 clearly different pairs of molecules' rates rightly, but its differences are about as far off as the measured ones are large. Against 19 etch rates of Si, Ge and their compounds, each taken as one site's barrier, it's 27 kJ/mol (30%) off, and orders only 16 of 21 clear pairs rightly, so it doesn't predict selectivities. Its 22 activation energies are 30 kJ/mol (51%) too low on average. No molecule tested an oxidation, fluoride's attack on Si, or any bond of Si or Ge but Si–O, and nothing tested HfO₂, ZrO₂, a low-k film or any III–V compound but AlN. For Si–Si and Si–H bonds, ωB97M-V's barriers are 4 kJ/mol (5%) off on average against five etch rates of silicon, in baths with no oxidant. In our own tests, three new searches in place of the one, with an earlier and less thorough way of following them up, moved 102 barriers by 4 kJ/mol (6%) on average, 13 of them by over 10, and by at most 26. Converging and vibrating the structures again in a triple-zeta basis on every atom moved 21 smaller cases' barriers by 1.2 kJ/mol (1.4%) on average, and by at most 4. The forces leave out the grid's response. Adding it, on a finer grid, moved 34 structures' free energies by 0.3 kJ/mol on average (0.4% of a typical barrier), and by at most 3.", "separate_reactants": {"about": "The zero of every level is the cluster alone at 1 mol/L, and the etchant together with its waters at 11.1 mol/L, which is pure water's 55.3 shared among such clusters, each in the continuum.", "cluster": {"centre": "Si1", "centre's_charge": 0.39, "centre's_neighbours": [{"atoms": "Si1–Si2", "group": "SiH₃, which leaves", "length_ang": 2.348, "bond_order": 1.01, "charge": 0.39}, {"atoms": "Si1–H3", "group": "H", "length_ang": 1.487, "bond_order": 0.96, "charge": -0.13, "angle_from_the_leaving_atom": 110}, {"atoms": "Si1–H4", "group": "H", "length_ang": 1.487, "bond_order": 0.96, "charge": -0.13, "angle_from_the_leaving_atom": 110}, {"atoms": "Si1–H5", "group": "H", "length_ang": 1.487, "bond_order": 0.96, "charge": -0.13, "angle_from_the_leaving_atom": 110}], "highest_filled_eV": -10.248, "lowest_empty_eV": 1.155}, "etchant_with_its_waters": {"molecules": "5 H₂O", "highest_filled_eV": -11.423, "imaginary_modes_counted_as_real_per_cm": ["6i"]}}, "mechanism": "associative: the centre takes a new group, and the bond breaks afterwards", "lowest_path_found": [{"point": "the reactants' complex", "molecules": "Si₂H₆ + 5 H₂O", "free_energy_at_25_C_kJ_per_mol": {"ωB97M-V": 23.3, "PBE0-D3(BJ)": 22.8, "r²SCAN-D4": 22.5, "LC-ωPBE-D3(BJ)": 22.7, "CCSD(T)": 25.5, "ωB97M-V in C-PCM": 29.0}, "energy_without_thermal_terms_by_ωB97M-V_kJ_per_mol": -17.4, "centre": "Si1", "centre's_charge": 0.39, "centre's_neighbours": [{"atoms": "Si1–Si2", "group": "SiH₃, which leaves", "length_ang": 2.348, "bond_order": 1.01, "charge": 0.38}, {"atoms": "Si1–H8", "group": "H", "length_ang": 1.488, "bond_order": 0.96, "charge": -0.13, "angle_from_the_leaving_atom": 109}, {"atoms": "Si1–H9", "group": "H", "length_ang": 1.482, "bond_order": 0.96, "charge": -0.13, "angle_from_the_leaving_atom": 111}, {"atoms": "Si1–H10", "group": "H", "length_ang": 1.487, "bond_order": 0.96, "charge": -0.13, "angle_from_the_leaving_atom": 111}]}, {"point": "saddle 1", "what": "Between the two ends of its descents, Si1–O7 forms, H19 moves from O7 to O5 and H21 moves from O5 to O6.", "unstable_mode_per_cm": "696i", "that_mode_mostly_changes": ["O5–H21", "O6–H21"], "free_energy_at_25_C_kJ_per_mol": {"ωB97M-V": 115.4, "PBE0-D3(BJ)": 106.1, "r²SCAN-D4": 98.0, "LC-ωPBE-D3(BJ)": 114.1, "CCSD(T)": 129.7, "ωB97M-V in C-PCM": 122.9}, "energy_without_thermal_terms_by_ωB97M-V_kJ_per_mol": 72.1, "note": "By ωB97M-V, with the thermal terms, it lies under a neighbouring minimum, and so is no barrier from that side.", "centre": "Si1", "centre's_charge": 0.51, "centre's_neighbours": [{"atoms": "Si1–Si2", "group": "SiH₃, which leaves", "length_ang": 2.35, "bond_order": 0.98, "charge": 0.33}, {"atoms": "Si1–O7", "group": "OH", "length_ang": 2.006, "bond_order": 0.29, "charge": -0.85, "hydrogen_bonds_accepted": 2, "angle_from_the_leaving_atom": 90}, {"atoms": "Si1–H8", "group": "H", "length_ang": 1.568, "bond_order": 0.78, "charge": -0.28, "angle_from_the_leaving_atom": 89}, {"atoms": "Si1–H9", "group": "H", "length_ang": 1.494, "bond_order": 0.92, "charge": -0.18, "angle_from_the_leaving_atom": 120}, {"atoms": "Si1–H10", "group": "H", "length_ang": 1.494, "bond_order": 0.92, "charge": -0.18, "angle_from_the_leaving_atom": 121}], "other_changing_bonds": [{"atoms": "O5–H19", "length_ang": 1.064, "bond_order": 0.59}, {"atoms": "O5–H21", "length_ang": 1.234, "bond_order": 0.4}, {"atoms": "O6–H21", "length_ang": 1.188, "bond_order": 0.44}, {"atoms": "O7–H19", "length_ang": 1.441, "bond_order": 0.26}]}, {"point": "intermediate 1", "what": "an adduct", "molecules": "Si₂H₇O⁻ + H₃O⁺ + 3 H₂O", "free_energy_at_25_C_kJ_per_mol": {"ωB97M-V": 118.4, "PBE0-D3(BJ)": 110.6, "r²SCAN-D4": 104.3, "LC-ωPBE-D3(BJ)": 118.8, "CCSD(T)": 132.0, "ωB97M-V in C-PCM": 127.9}, "energy_without_thermal_terms_by_ωB97M-V_kJ_per_mol": 66.2, "centre": "Si1", "centre's_charge": 0.54, "centre's_neighbours": [{"atoms": "Si1–Si2", "group": "SiH₃, which leaves", "length_ang": 2.353, "bond_order": 0.97, "charge": 0.32}, {"atoms": "Si1–O6", "group": "OH", "length_ang": 1.939, "bond_order": 0.33, "charge": -0.88, "hydrogen_bonds_accepted": 2, "angle_from_the_leaving_atom": 92}, {"atoms": "Si1–H8", "group": "H", "length_ang": 1.498, "bond_order": 0.91, "charge": -0.19, "angle_from_the_leaving_atom": 121}, {"atoms": "Si1–H9", "group": "H", "length_ang": 1.498, "bond_order": 0.91, "charge": -0.19, "angle_from_the_leaving_atom": 121}, {"atoms": "Si1–H10", "group": "H", "length_ang": 1.58, "bond_order": 0.77, "charge": -0.29, "angle_from_the_leaving_atom": 87}]}, {"point": "saddle 2", "what": "Between the two ends of its descents, Si1–Si2 breaks.", "unstable_mode_per_cm": "52i", "that_mode_mostly_changes": ["Si1–Si2"], "free_energy_at_25_C_kJ_per_mol": {"ωB97M-V": 127.1, "PBE0-D3(BJ)": 123.1, "r²SCAN-D4": 120.4, "LC-ωPBE-D3(BJ)": 137.6, "CCSD(T)": 143.1, "ωB97M-V in C-PCM": 140.3}, "energy_without_thermal_terms_by_ωB97M-V_kJ_per_mol": 80.2, "centre": "Si1", "centre's_charge": 0.82, "centre's_neighbours": [{"atoms": "Si1–Si2", "group": "SiH₃, which leaves", "length_ang": 2.868, "bond_order": 0.48, "charge": -0.1}, {"atoms": "Si1–O6", "group": "OH", "length_ang": 1.753, "bond_order": 0.54, "charge": -0.91, "hydrogen_bonds_accepted": 1, "angle_from_the_leaving_atom": 176}, {"atoms": "Si1–H8", "group": "H", "length_ang": 1.484, "bond_order": 0.9, "charge": -0.17, "angle_from_the_leaving_atom": 75}, {"atoms": "Si1–H9", "group": "H", "length_ang": 1.482, "bond_order": 0.89, "charge": -0.2, "angle_from_the_leaving_atom": 83}, {"atoms": "Si1–H10", "group": "H", "length_ang": 1.476, "bond_order": 0.91, "charge": -0.18, "angle_from_the_leaving_atom": 87}]}, {"point": "intermediate 2", "what": "an intermediate with the bond broken and a new group on the centre", "molecules": "SiH₄O + SiH₃⁻ + H₃O⁺ + 3 H₂O", "free_energy_at_25_C_kJ_per_mol": {"ωB97M-V": 110.0, "PBE0-D3(BJ)": 106.6, "r²SCAN-D4": 98.2, "LC-ωPBE-D3(BJ)": 124.9, "CCSD(T)": 122.6, "ωB97M-V in C-PCM": 120.9}, "energy_without_thermal_terms_by_ωB97M-V_kJ_per_mol": 72.7, "centre": "Si1", "centre's_charge": 1.01, "centre's_neighbours": [{"atoms": "Si1–Si2", "group": "SiH₃, which leaves", "length_ang": 4.17, "bond_order": 0, "charge": -0.16}, {"atoms": "Si1–O7", "group": "OH", "length_ang": 1.665, "bond_order": 0.73, "charge": -0.88, "hydrogen_bonds_accepted": 2, "angle_from_the_leaving_atom": 42}, {"atoms": "Si1–H8", "group": "H", "length_ang": 1.484, "bond_order": 0.92, "charge": -0.18, "angle_from_the_leaving_atom": 84}, {"atoms": "Si1–H9", "group": "H", "length_ang": 1.481, "bond_order": 0.94, "charge": -0.16, "angle_from_the_leaving_atom": 149}, {"atoms": "Si1–H10", "group": "H", "length_ang": 1.485, "bond_order": 0.91, "charge": -0.18, "angle_from_the_leaving_atom": 91}], "imaginary_modes_counted_as_real_per_cm": ["22i"]}, {"point": "saddle 3", "what": "Between the two ends of its descents, H18 moves from O5 to Si2 and H19 moves from O4 to O5.", "unstable_mode_per_cm": "47i", "that_mode_mostly_changes": ["Si2–H18"], "free_energy_at_25_C_kJ_per_mol": {"ωB97M-V": 110.7, "PBE0-D3(BJ)": 106.9, "r²SCAN-D4": 98.1, "LC-ωPBE-D3(BJ)": 125.2, "CCSD(T)": 123.3, "ωB97M-V in C-PCM": 121.5}, "energy_without_thermal_terms_by_ωB97M-V_kJ_per_mol": 73.2, "centre": "Si1", "centre's_charge": 1.01, "centre's_neighbours": [{"atoms": "Si1–Si2", "group": "SiH₃, which leaves", "length_ang": 4.166, "bond_order": 0, "charge": -0.15}, {"atoms": "Si1–O5", "group": "OH", "length_ang": 1.663, "bond_order": 0.74, "charge": -0.89, "hydrogen_bonds_accepted": 2, "angle_from_the_leaving_atom": 42}, {"atoms": "Si1–H8", "group": "H", "length_ang": 1.484, "bond_order": 0.91, "charge": -0.18, "angle_from_the_leaving_atom": 95}, {"atoms": "Si1–H9", "group": "H", "length_ang": 1.481, "bond_order": 0.94, "charge": -0.16, "angle_from_the_leaving_atom": 147}, {"atoms": "Si1–H10", "group": "H", "length_ang": 1.484, "bond_order": 0.92, "charge": -0.18, "angle_from_the_leaving_atom": 81}], "other_changing_bonds": [{"atoms": "Si2–H18", "length_ang": 2.034, "bond_order": 0.35}, {"atoms": "O4–H19", "length_ang": 1.022, "bond_order": 0.66}, {"atoms": "O5–H18", "length_ang": 1.097, "bond_order": 0.55}, {"atoms": "O5–H19", "length_ang": 1.565, "bond_order": 0.17}]}, {"point": "the products' complex", "molecules": "SiH₄O + SiH₄ + 4 H₂O", "free_energy_at_25_C_kJ_per_mol": {"ωB97M-V": -54.2, "PBE0-D3(BJ)": -34.9, "r²SCAN-D4": -47.4, "LC-ωPBE-D3(BJ)": -42.8, "CCSD(T)": -47.6, "ωB97M-V in C-PCM": -54.0}, "energy_without_thermal_terms_by_ωB97M-V_kJ_per_mol": -90.6, "centre": "Si1", "centre's_charge": 1.03, "centre's_neighbours": [{"atoms": "Si1–Si2", "group": "SiH₄, which leaves", "length_ang": 4.105, "bond_order": 0, "charge": 0.57}, {"atoms": "Si1–O6", "group": "OH", "length_ang": 1.652, "bond_order": 0.76, "charge": -0.9, "hydrogen_bonds_accepted": 1}, {"atoms": "Si1–H8", "group": "H", "length_ang": 1.486, "bond_order": 0.91, "charge": -0.18}, {"atoms": "Si1–H9", "group": "H", "length_ang": 1.485, "bond_order": 0.91, "charge": -0.19}, {"atoms": "Si1–H10", "group": "H", "length_ang": 1.481, "bond_order": 0.93, "charge": -0.17}]}], "barrier": {"at_25_C_kJ_per_mol": {"ωB97M-V": 127.1, "PBE0-D3(BJ)": 123.1, "r²SCAN-D4": 120.4, "LC-ωPBE-D3(BJ)": 137.6, "CCSD(T)": 143.1, "ωB97M-V in C-PCM": 140.3}, "range_over_the_methods_kJ_per_mol": 22.7, "that_range_as_percent_of_ωB97M-V's_barrier": 18, "by_ωB97M-V_it_runs": "from the separate reactants to saddle 2", "its_parts_by_ωB97M-V_kJ_per_mol": {"energy_in_a_vacuum": 139.2, "the_continuum": -59.0, "zero_point_energy": 3.1, "thermal_enthalpy": -1.5, "minus_T_times_entropy": 45.2}, "the_same_rise_by_the_structures'_B3LYP-D4_kJ_per_mol": 144.8}, "rates": [{"celsius": 25, "barrier_by_ωB97M-V_kJ_per_mol": 127.1, "log10_of_the_rate_per_second_in_pure_water": {"ωB97M-V": -9.5, "PBE0-D3(BJ)": -8.8, "r²SCAN-D4": -8.3, "LC-ωPBE-D3(BJ)": -11.3, "CCSD(T)": -12.3, "ωB97M-V in C-PCM": -11.8}}, {"celsius": 80, "barrier_by_ωB97M-V_kJ_per_mol": 135.9, "log10_of_the_rate_per_second_in_pure_water": {"ωB97M-V": -7.2, "PBE0-D3(BJ)": -6.6, "r²SCAN-D4": -6.2, "LC-ωPBE-D3(BJ)": -8.8, "CCSD(T)": -9.6, "ωB97M-V in C-PCM": -9.2}}, {"celsius": 160, "barrier_by_ωB97M-V_kJ_per_mol": 148.9, "log10_of_the_rate_per_second_in_pure_water": {"ωB97M-V": -5.0, "PBE0-D3(BJ)": -4.5, "r²SCAN-D4": -4.2, "LC-ωPBE-D3(BJ)": -6.3, "CCSD(T)": -6.9, "ωB97M-V in C-PCM": -6.6}}], "another_path": {"mechanism": "direct: no adduct of the new group was found to lie on the path", "points": ["the reactants' complex", {"point": "saddle 4", "what": "Between the two ends of its descents, Si1–O7 forms, Si1–Si2 breaks, H18 moves from O5 to O4 and H21 moves from O7 to O5.", "unstable_mode_per_cm": "267i", "that_mode_mostly_changes": ["O4–H18", "O5–H18"], "free_energy_at_25_C_kJ_per_mol": {"ωB97M-V": 131.6, "PBE0-D3(BJ)": 129.1, "r²SCAN-D4": 125.0, "LC-ωPBE-D3(BJ)": 143.7, "CCSD(T)": 149.4, "ωB97M-V in C-PCM": 143.7}, "energy_without_thermal_terms_by_ωB97M-V_kJ_per_mol": 93.3, "centre": "Si1", "centre's_charge": 0.93, "centre's_neighbours": [{"atoms": "Si1–Si2", "group": "SiH₃, which leaves", "length_ang": 3.228, "bond_order": 0.23, "charge": -0.23}, {"atoms": "Si1–O7", "group": "OH", "length_ang": 1.712, "bond_order": 0.63, "charge": -0.86, "hydrogen_bonds_accepted": 1, "angle_from_the_leaving_atom": 170}, {"atoms": "Si1–H8", "group": "H", "length_ang": 1.477, "bond_order": 0.91, "charge": -0.18, "angle_from_the_leaving_atom": 80}, {"atoms": "Si1–H9", "group": "H", "length_ang": 1.478, "bond_order": 0.91, "charge": -0.17, "angle_from_the_leaving_atom": 65}, {"atoms": "Si1–H10", "group": "H", "length_ang": 1.472, "bond_order": 0.93, "charge": -0.16, "angle_from_the_leaving_atom": 83}], "other_changing_bonds": [{"atoms": "O4–H18", "length_ang": 1.272, "bond_order": 0.36}, {"atoms": "O5–H18", "length_ang": 1.152, "bond_order": 0.47}, {"atoms": "O5–H21", "length_ang": 1.02, "bond_order": 0.66}, {"atoms": "O7–H21", "length_ang": 1.559, "bond_order": 0.17}]}, "intermediate 2", "saddle 3", "the products' complex"], "barrier_at_25_C_kJ_per_mol": {"ωB97M-V": 131.6, "PBE0-D3(BJ)": 129.1, "r²SCAN-D4": 125.0, "LC-ωPBE-D3(BJ)": 143.7, "CCSD(T)": 149.4, "ωB97M-V in C-PCM": 143.7}}, "net_reaction": {"about": "That bond's reaction with the neutral reagent, between separate molecules in the continuum with no explicit water, each at 1 mol/L but for water, which is pure. Against eight measured equilibria, ωB97M-V's net reactions are 28 kJ/mol (109%) too favourable for the four in which HF replaces a borate's OH, and 6 (47%) off on average for the rest.", "smiles": "O + [SiH3][SiH3] >> O[SiH3] + [SiH4]", "free_energy_at_25_C_kJ_per_mol": {"ωB97M-V": -83.8, "PBE0-D3(BJ)": -62.8, "r²SCAN-D4": -75.6, "LC-ωPBE-D3(BJ)": -70.0, "CCSD(T)": -78.4, "ωB97M-V in C-PCM": -87.9}, "energy_without_thermal_terms_by_ωB97M-V_kJ_per_mol": -70.2}, "other_saddles_or_held_points": {"about": "These are the structures' own B3LYP-D4 energies, with no thermal terms, above the reactants' complex. None is on the paths above.", "list": [{"between": ["the products' complex", "intermediate 1"], "is_a_saddle": true, "energy_kJ_per_mol": 116.0, "changing_bonds_ang": ["Si–Si 2.82", "Si–H 2.54"]}, {"between": ["the reactants' complex", "the products' complex"], "is_a_saddle": true, "energy_kJ_per_mol": 122.6, "changing_bonds_ang": ["Si–Si 2.96", "Si–H 2.46", "O–H 1.09", "O–H 1.04", "O–H 1.38", "O–H 1.71", "O–H 1.49"]}]}, "starts_in_the_search": 8066, "series": ["Si–SiH₃, with H or SiH₃ on the centre, in which what changes is the number of SiH₃ groups on the centre", "Si–SiH₃, with H or OH on the centre, in which what changes is the number of OH groups on the centre", "Si–SiH₃, with H or F on the centre, in which what changes is the number of F groups on the centre", "MH₃–M′H₃, in which what changes is the elements M and M′", "Si–SiH₃, with H or NH₂ on the centre, in which what changes is the number of NH₂ groups on the centre", "SiH₃–SiH₃ with each etchant"], "structures_ang": {"the separate cluster": ["Si 0.959 0.636 -0.232", "Si -0.959 -0.636 0.233", "H 0.786 1.385 -1.506", "H 1.211 1.614 0.860", "H 2.148 -0.247 -0.360", "H -1.225 -1.594 -0.873", "H -0.777 -1.407 1.492", "H -2.143 0.249 0.387"], "the reactants' complex": ["Si 1.411 -1.860 0.122", "Si 2.920 -0.101 -0.249", "O -2.341 -0.146 1.901", "O -2.698 -1.066 -0.645", "O -0.752 0.113 -2.153", "O -0.201 1.554 1.923", "O -0.041 2.301 -0.687", "H 1.945 -2.754 1.185", "H 0.091 -1.349 0.561", "H 1.230 -2.663 -1.116", "H 2.948 0.811 0.926", "H 2.547 0.687 -1.451", "H 4.291 -0.643 -0.451", "H -1.568 0.476 1.934", "H -1.173 0.365 -2.989", "H -0.073 1.820 0.976", "H -2.580 -0.745 0.286", "H -1.464 -0.337 -1.631", "H -0.274 1.520 -1.253", "H 0.615 1.093 2.170", "H -3.095 0.371 2.223", "H 0.837 2.580 -0.989", "H -2.575 -2.026 -0.596"], "saddle 1": ["Si -0.472 2.720 -0.037", "Si -0.005 1.280 1.760", "O 0.586 -3.109 1.776", "O 1.926 -0.298 -1.162", "O -1.598 -0.908 -0.960", "O 0.328 -2.357 -0.775", "O -0.285 1.189 -1.319", "H -0.597 3.899 0.989", "H -1.873 2.876 -0.534", "H 0.629 3.377 -0.805", "H 1.217 1.766 2.469", "H -1.115 1.370 2.755", "H 0.208 -0.170 1.492", "H 0.412 -2.315 2.308", "H -0.088 -3.748 2.059", "H 1.051 -1.672 -0.930", "H 2.401 -0.270 -2.006", "H -2.125 -1.116 -1.748", "H -1.108 0.019 -1.143", "H 0.419 -2.660 0.175", "H -0.661 -1.705 -0.865", "H -0.400 1.495 -2.233", "H 1.152 0.334 -1.265"], "intermediate 1": ["Si -0.217 2.714 0.263", "Si 0.949 1.118 1.540", "O 0.833 -0.349 -1.993", "O 1.018 -3.282 1.003", "O -2.182 -0.727 -0.007", "O -0.872 1.344 -0.944", "O -0.412 -2.292 -0.938", "H -1.637 3.064 0.584", "H 0.430 3.387 -0.909", "H 0.344 3.792 1.272", "H 2.397 1.484 1.568", "H 0.890 -0.326 1.170", "H 0.486 1.204 2.958", "H 0.780 -0.310 -2.960", "H 0.207 0.371 -1.650", "H 1.443 -2.538 1.461", "H -2.203 -0.683 0.962", "H -1.172 -1.738 -0.495", "H -1.730 0.126 -0.313", "H 1.752 -3.837 0.692", "H -1.415 1.736 -1.646", "H 0.157 -1.571 -1.424", "H 0.157 -2.686 -0.195"], "saddle 2": ["Si 0.161 1.029 1.289", "Si 2.974 0.832 0.768", "O -1.355 -0.906 -1.754", "O -1.165 -2.862 -0.072", "O 1.013 0.104 -2.013", "O -1.533 1.237 1.689", "O -2.929 0.671 -0.529", "H 0.819 1.604 2.489", "H 0.217 -0.447 1.172", "H 0.084 1.856 0.068", "H 3.491 0.040 1.957", "H 3.936 0.311 -0.294", "H 3.639 2.169 1.048", "H -0.425 -0.494 -1.850", "H -1.267 -1.701 -1.120", "H -0.607 -2.550 0.661", "H -0.711 -3.648 -0.417", "H 1.454 0.325 -1.158", "H 1.612 -0.526 -2.446", "H -1.848 0.752 2.469", "H -2.478 0.922 0.328", "H -1.989 -0.224 -1.292", "H -3.094 1.505 -0.994"], "intermediate 2": ["Si 1.524 -2.248 -0.749", "Si -2.236 -1.506 0.897", "O 1.740 0.641 1.928", "O 1.356 2.856 0.429", "O -2.310 1.611 -1.098", "O 0.245 1.330 -1.282", "O 0.683 -0.950 -0.132", "H 1.557 -3.352 0.242", "H 2.901 -1.786 -1.034", "H 0.896 -2.742 -2.000", "H -3.252 -0.448 0.462", "H -3.018 -2.727 0.446", "H -2.594 -1.530 2.372", "H 2.651 0.365 2.113", "H 1.413 0.010 1.247", "H 1.611 2.131 1.060", "H -0.771 1.455 -1.234", "H -2.643 0.868 -0.553", "H 0.688 2.013 -0.644", "H -2.767 1.521 -1.951", "H 0.445 0.412 -0.886", "H -0.309 -1.169 0.248", "H 2.190 3.243 0.119"], "saddle 3": ["Si -0.120 2.399 -1.453", "Si -1.260 -1.573 -1.985", "O -1.911 -1.665 1.663", "O -0.351 0.386 1.775", "O 0.115 0.931 -0.707", "O 1.983 -0.376 2.461", "O 2.686 -0.039 -0.127", "H 0.669 2.479 -2.708", "H 0.332 3.453 -0.516", "H -1.555 2.598 -1.776", "H -1.964 -2.470 -0.966", "H -2.416 -1.426 -2.958", "H -0.476 -2.655 -2.703", "H -1.951 -1.939 0.724", "H -0.981 -0.421 1.756", "H 0.567 0.076 2.134", "H -2.830 -1.461 1.905", "H -0.344 0.062 -1.194", "H -0.193 0.656 0.802", "H 2.396 -0.250 1.565", "H 2.436 0.249 3.050", "H 3.343 0.644 -0.333", "H 1.822 0.341 -0.409"], "the products' complex": ["Si -1.727 1.220 2.231", "Si 1.707 -0.923 1.549", "O -1.677 -1.643 -0.483", "O 1.410 0.581 -2.641", "O 0.503 2.187 -0.657", "O -1.197 0.739 0.743", "O 0.074 -1.795 -2.570", "H -2.583 2.431 2.133", "H -0.591 1.520 3.138", "H -2.522 0.096 2.776", "H 1.427 -1.219 0.125", "H 2.930 -1.655 1.966", "H 0.570 -1.363 2.393", "H -1.535 -0.774 -0.032", "H -2.596 -1.619 -0.791", "H 1.255 0.949 -3.524", "H 0.929 -0.287 -2.632", "H 1.278 2.389 -0.111", "H 0.847 1.611 -1.391", "H -0.551 1.307 0.221", "H 1.931 0.531 1.728", "H -0.564 -1.765 -1.811", "H 0.681 -2.520 -2.359"], "saddle 4": ["Si -1.167 -0.138 -0.919", "Si -1.418 -3.298 -0.314", "O 1.282 -1.959 1.192", "O 1.129 2.301 1.692", "O -0.364 3.412 0.140", "O 2.406 0.386 0.468", "O -1.320 1.518 -1.324", "H 0.029 -0.626 -1.634", "H -2.420 -0.773 -1.381", "H -1.018 -0.040 0.542", "H -1.014 -4.699 0.146", "H -2.850 -3.327 0.208", "H -1.717 -3.647 -1.767", "H 0.461 -2.231 0.687", "H 1.882 -2.717 1.104", "H 1.636 1.564 1.213", "H 2.351 0.469 -0.496", "H 0.370 2.906 0.870", "H 0.129 4.035 -0.421", "H 1.994 -0.494 0.682", "H -0.745 2.692 -0.474", "H -1.430 1.753 -2.259", "H 1.794 2.914 2.046"]}, "run_times": ["search by a learned potential (OrbMol-v2) plus a model of solvation, 2 runs (15 to 23 atoms): 538 to 1,230 s each on 16 vCPUs (AMD EPYC, Intel Xeon).", "convergence of saddles, with the descents to their ends, by B3LYP-D4 in C-PCM water, in PySCF, 6 runs (23 atoms): 269 to 520 s each on 8 vCPUs (AMD EPYC, Intel Xeon).", "relaxation of the lowest candidates by B3LYP-D4 in C-PCM water, in PySCF, 4 runs (23 atoms): 214 to 342 s each on 8 vCPUs (AMD EPYC, Intel Xeon).", "vibrations by B3LYP-D4 in C-PCM water, in PySCF, 8 runs (23 atoms): 341 to 485 s each on 16 vCPUs (AMD EPYC, Intel Xeon).", "def2-TZVPD single points in PySCF, in four functionals in SMD water, and in ωB97M-V also in C-PCM and a vacuum, 15 runs (3 to 23 atoms): 18 to 712 s each on 4 vCPUs (AMD EPYC, Intel Xeon).", "search by a learned potential (OrbMol-v2) plus a model of solvation, 4 runs (3 to 8 atoms): 10 to 21 s each on 4 vCPUs (AMD EPYC).", "relaxation of the lowest candidates by B3LYP-D4 in C-PCM water, in PySCF, 5 runs (3 to 15 atoms): 15 to 165 s each on 4 vCPUs (AMD EPYC).", "vibrations by B3LYP-D4 in C-PCM water, in PySCF, 5 runs (3 to 15 atoms): 7 to 242 s each on 4 vCPUs (AMD EPYC)."]}